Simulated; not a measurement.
{"formula": "Rb2CaSe2", "space_group": "Ibam", "property": "refractive index and optical absorption", "method": {"name": "r²SCAN+rVV10 by independent particles, moved to HSE06's gap, without excitons, local fields, phonons or spin–orbit coupling", "program": "dft", "known_error": "In our tests on 54 crystals with direct gaps over 1.2 eV, it missed the refractive index measured below the gap by 3% on average, while Abbe numbers were about a quarter too high, and absorption near the edge was often only half the measured."}, "notes": ["The onsets share the error of HSE06's gap. In our tests on 150 semiconductors to which it gave 1 to 4 eV, HSE06 missed the measured gap by 0.3 eV on average, and was up to about 1 eV too narrow in ionic ones.", "The remaining notes are on the crystal's structure and ground state.", "The gap in r²SCAN+rVV10 is typically 20 to 30% too narrow, by our tests."], "structure": {"cell": {"a": 7.784, "b": 13.549, "c": 7.149}, "sites": [["Rb", "8j", 0.1417, 0.352, 0], ["Ca", "4a", 0, 0, 0.25], ["Se", "8j", 0.21, 0.1059, 0]], "relaxed_in": "r²SCAN+rVV10", "starting_structure": "a calculated one from the Alexandria database"}, "values": {"refractive_index_at_long_wavelengths": 1.89, "electronic_permittivity": 3.57, "refractive_index_at_589_nm": 1.97, "refractive_index_at_589_nm_by_polarisation": {"along a": 1.98, "along b": 1.93, "along c": 2.0}, "birefringence_at_long_wavelengths": 0.049, "birefringence_at_589_nm": 0.063, "abbe_number": 15, "onset_of_direct_absorption_at_1_per_μm_eV": 3.62, "onset_above_band_gap_eV": 0.52, "onset_of_direct_absorption_at_10_per_μm_eV": 4.25, "direct_absorption_at_589_nm_per_μm": 0, "efficiency_of_an_ideal_solar_cell_0.5_μm_thick_by_direct_absorption_percent": 0.7}, "ground_state": {"method": "r²SCAN+rVV10", "program": "dft", "energy_above_hull_meV_per_atom": 77, "magnetic_order": "none"}, "notes_on_the_results": {"notes": ["Every transition is moved up by 0.46 eV, which makes the least direct gap 3.48 eV, as in HSE06. The band gap in HSE06 is 3.10 eV, and without phonons nothing is absorbed between the two.", "The transition across r²SCAN+rVV10's least direct gap, at Γ, is forbidden or nearly so: its Kane energy 2|p|²/m is under 0.01 eV. The first transition at that point whose mean Kane energy is 1 eV or more lies 0.11 eV higher.", "Some polarisation reaches 1 per μm at 3.58 eV, and at 3.74 eV all of them do, a spread of 0.16 eV. By axis, it is first reached at 3.74 eV along a, 3.58 eV along b and 3.61 eV along c.", "Up to 10 eV, the mean ε₂, smoothed by 0.1 eV, has a peak of 5.9 at 5.7 eV.", "Sunlight (AM1.5G) offers 1.3 mA/cm² above the band gap of 3.10 eV, of which a film 500 nm thick on a mirror, with no reflection at its front, absorbs 0.3 by direct transitions. With only the radiative loss of a perfect absorber with that gap, a film's efficiency would be 0.7%. With so indirect a gap a real film also absorbs with a phonon's help, as silicon does, and could be far more efficient."]}, "run_times": {"this_property": ["HSE06 single point with band energies (10 atoms, 32 k-points, bands at 3 k-points): 21 s on 16 vCPUs (Intel Xeon).", "r²SCAN+rVV10 single point with independent-particle optics (10 atoms, 48 k-points, 134 bands, k·p interpolation between the k-points): 98 s on 4 vCPUs (Intel Xeon).", "r²SCAN+rVV10 single point with independent-particle optics (10 atoms, 48 k-points, 1 k-point for the optics, 36 empty bands): 56 s on 4 vCPUs (Intel Xeon).", "Together these used 16 vCPU-minutes."]}}